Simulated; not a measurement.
{"formula": "Li2ScSbSe4", "space_group": "P2/m", "property": "spin–orbit splittings at the band edges", "method": {"name": "r²SCAN with spin–orbit coupling", "program": "dft", "known_error": "In our tests on 11 semiconductors with no atom heavier than tellurium, r²SCAN's split-off energies were typically 5% under the measured ones (in Carrier and Wei, arXiv:cond-mat/0403409), while its gaps are usually too narrow, and its spin splittings have had only one test against measurement (Sakano et al., arXiv:1205.3005)."}, "notes": ["The bands, and so the gap, were made self-consistent with spin–orbit coupling, with no atom moved.", "The crystal has an inversion, which with time reversal keeps every level twofold, so no band's spins are split.", "Coordinates of k are in the reciprocal axes of the conventional cell.", "The remaining notes are on the crystal's structure and ground state.", "The gap in r²SCAN is typically 20 to 30% too narrow, by our tests."], "values": {"r²SCAN_gap_without_the_coupling_eV": 1.27, "r²SCAN_gap_with_the_coupling_eV": 1.26, "valence_top_at": "zone-boundary point k = (0, 0.5, 0)", "conduction_bottom_at": "Γ", "valence_spin_splitting_meV": 0, "valence_spin_splitting_coefficient_α_eV_Å": 0, "conduction_spin_splitting_meV": 0, "conduction_spin_splitting_coefficient_α_eV_Å": 0}, "structure": {"cell": {"a": 6.847, "b": 3.946, "c": 6.925, "beta": 109.7}, "sites": [["Li", "1a", 0, 0, 0], ["Li", "1f", 0, 0.5, 0.5], ["Sc", "1e", 0.5, 0.5, 0], ["Sb", "1g", 0.5, 0, 0.5], ["Se", "2m", 0.2582, 0, 0.761], ["Se", "2n", 0.2493, 0.5, 0.2355]], "relaxed_in": "r²SCAN", "starting_structure": "a calculated one from the Alexandria database"}, "ground_state": {"method": "r²SCAN", "program": "dft", "energy_above_hull_meV_per_atom": 18, "magnetic_order": "none"}, "notes_on_the_results": {"notes": ["Without the coupling, neither edge is a threefold level that lies clear of the other bands, so no split-off energy is given."]}, "run_times": {"this_property": ["r²SCAN+SOC single point with band energies (8 atoms, 54 k-points, with a search for the band edges over many further k-points): 8 s on 16 vCPUs (AMD EPYC)."]}}